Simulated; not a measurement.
{"formula": "C22H30N4O12Zn3", "space_group": "P-1", "property": "electric field gradients and quadrupole couplings", "method": {"name": "r²SCAN+rVV10", "program": "dft", "known_error": "In our tests on 74 crystals, 83 quadrupole couplings of various elements lay typically 10% from the measured ones, and within 25% four times in five, though small ones can be far off."}, "notes": ["The gradients are for atoms at rest. Vzz is the tensor's principal value of largest size. A coupling is the size of eQVzz/h, for the isotope's tabulated quadrupole moment Q (Stone, IAEA, INDC(NDS)-0833, 2021). A site's number counts its element's sites in the structure's order.", "Our tests had no ²H, and no ¹⁴N in a molecule. Where water or a CH₃, NH₃ or NH₄ group turns, a measured coupling is an average, and can be far smaller.", "The remaining notes are on the crystal's structure and ground state.", "The gap in r²SCAN+rVV10 is typically 20 to 30% too narrow, by our tests."], "caution": "Some of these results are doubtful; see the notes after them.", "structure": {"cell": {"a": 8.245, "b": 9.428, "c": 9.905, "alpha": 69.18, "beta": 70.4, "gamma": 71.62}, "sites": [["N", "2i", 0.3192, 0.3073, 0.491], ["N", "2i", 0.3814, 0.5341, 0.3513], ["H", "2i", 0.0114, 0.305, 0.2505], ["H", "2i", 0.04, 0.6631, 0.4315], ["H", "2i", 0.0857, 0.143, 0.3942], ["H", "2i", 0.1287, 0.5106, -0.0007], ["H", "2i", 0.1396, 0.7652, 0.5777], ["H", "2i", 0.2212, 0.6685, 0.9779], ["H", "2i", 0.2205, 0.5084, 0.1381], ["H", "2i", 0.2917, 0.7669, 0.3574], ["H", "2i", 0.2942, 0.737, 0.1893], ["H", "2i", 0.3359, 0.2337, 0.2104], ["H", "2i", 0.3311, 0.1486, 0.081], ["H", "2i", 0.339, 0.5403, 0.7221], ["H", "2i", 0.4155, 0.828, 0.5465], ["H", "2i", 0.4467, 0.2999, 0.0185], ["H", "2i", 0.4953, 0.723, 0.2296], ["Zn", "1a", 0, 0, 0], ["Zn", "2i", 0.2308, 0.1522, 0.6774], ["C", "2i", 0.0216, 0.7981, 0.6616], ["C", "2i", 0.0279, 0.3382, 0.8606], ["C", "2i", 0.049, 0.9107, 0.7235], ["C", "2i", 0.0672, 0.537, 0.4679], ["C", "2i", 0.1454, 0.5832, 0.0558], ["C", "2i", 0.2496, 0.4598, 0.4405], ["C", "2i", 0.3633, 0.7004, 0.2768], ["C", "2i", 0.4235, 0.9207, 0.8582], ["C", "2i", 0.4137, 0.199, 0.1095], ["C", "2i", 0.4621, 0.5742, 0.6577], ["C", "2i", 0.4977, 0.2855, 0.4295], ["O", "2i", 0.028, 0.0925, 0.1429], ["O", "2i", 0.0236, 0.215, 0.83], ["O", "2i", 0.1473, 0.0032, 0.6335], ["O", "2i", 0.1623, 0.3891, 0.8154], ["O", "2i", 0.2767, 0.9094, 0.9492], ["O", "2i", 0.4466, 0.0286, 0.7359]], "relaxed_in": "r²SCAN+rVV10", "starting_structure": "a measured one from the Crystallography Open Database"}, "values": {"sites": {"N1": {"Vzz_1e21_V_per_m2": -4.2, "asymmetry": 0.9, "Vzz_axis": "at 56° to its shortest bond (to C)", "isotope": "14N", "quadrupole_coupling_size_MHz": 2.08, "highest_NQR_line_MHz": 2.02}, "N2": {"Vzz_1e21_V_per_m2": -4.46, "asymmetry": 0.14, "Vzz_axis": "at 89° to its shortest bond (to C)", "isotope": "14N", "quadrupole_coupling_size_MHz": 2.2, "highest_NQR_line_MHz": 1.73}, "H1": {"Vzz_1e21_V_per_m2": 2.83, "asymmetry": 0.03, "isotope": "2H", "quadrupole_coupling_size_MHz": 0.195, "highest_NQR_line_MHz": 0.148}, "H2": {"Vzz_1e21_V_per_m2": 2.84, "asymmetry": 0.1, "isotope": "2H", "quadrupole_coupling_size_MHz": 0.196, "highest_NQR_line_MHz": 0.152}, "H3": {"Vzz_1e21_V_per_m2": 2.7, "asymmetry": 0.03, "isotope": "2H", "quadrupole_coupling_size_MHz": 0.187, "highest_NQR_line_MHz": 0.141}, "H4": {"Vzz_1e21_V_per_m2": 2.74, "asymmetry": 0.03, "isotope": "2H", "quadrupole_coupling_size_MHz": 0.189, "highest_NQR_line_MHz": 0.143}, "H5": {"Vzz_1e21_V_per_m2": 2.89, "asymmetry": 0.03, "isotope": "2H", "quadrupole_coupling_size_MHz": 0.199, "highest_NQR_line_MHz": 0.151}, "H6": {"Vzz_1e21_V_per_m2": 2.78, "asymmetry": 0.03, "isotope": "2H", "quadrupole_coupling_size_MHz": 0.192, "highest_NQR_line_MHz": 0.145}, "H7": {"Vzz_1e21_V_per_m2": 2.8, "asymmetry": 0.03, "isotope": "2H", "quadrupole_coupling_size_MHz": 0.194, "highest_NQR_line_MHz": 0.147}, "H8": {"Vzz_1e21_V_per_m2": 2.8, "asymmetry": 0.08, "isotope": "2H", "quadrupole_coupling_size_MHz": 0.193, "highest_NQR_line_MHz": 0.149}, "H9": {"Vzz_1e21_V_per_m2": 2.62, "asymmetry": 0.08, "isotope": "2H", "quadrupole_coupling_size_MHz": 0.181, "highest_NQR_line_MHz": 0.139}, "H10": {"Vzz_1e21_V_per_m2": 2.84, "asymmetry": 0.03, "isotope": "2H", "quadrupole_coupling_size_MHz": 0.196, "highest_NQR_line_MHz": 0.149}, "H11": {"Vzz_1e21_V_per_m2": 2.7, "asymmetry": 0.02, "isotope": "2H", "quadrupole_coupling_size_MHz": 0.187, "highest_NQR_line_MHz": 0.141}, "H12": {"Vzz_1e21_V_per_m2": 2.74, "asymmetry": 0.1, "isotope": "2H", "quadrupole_coupling_size_MHz": 0.19, "highest_NQR_line_MHz": 0.147}, "H13": {"Vzz_1e21_V_per_m2": 2.82, "asymmetry": 0.09, "isotope": "2H", "quadrupole_coupling_size_MHz": 0.195, "highest_NQR_line_MHz": 0.151}, "H14": {"Vzz_1e21_V_per_m2": 2.88, "asymmetry": 0.03, "isotope": "2H", "quadrupole_coupling_size_MHz": 0.199, "highest_NQR_line_MHz": 0.151}, "H15": {"Vzz_1e21_V_per_m2": 2.71, "asymmetry": 0.08, "isotope": "2H", "quadrupole_coupling_size_MHz": 0.187, "highest_NQR_line_MHz": 0.144}, "Zn1": {"Vzz_1e21_V_per_m2": -4.61, "asymmetry": 0.25, "isotope": "67Zn", "quadrupole_coupling_size_MHz": 13.6, "highest_NQR_line_MHz": 4.03}, "Zn2": {"Vzz_1e21_V_per_m2": 3.04, "asymmetry": 0.69, "isotope": "67Zn", "quadrupole_coupling_size_MHz": 8.98, "highest_NQR_line_MHz": 2.5}, "C1": {"Vzz_1e21_V_per_m2": 0.83, "asymmetry": 0.37}, "C2": {"Vzz_1e21_V_per_m2": 4.07, "asymmetry": 0.65}, "C3": {"Vzz_1e21_V_per_m2": 4.02, "asymmetry": 0.51}, "C4": {"Vzz_1e21_V_per_m2": 2.19, "asymmetry": 0.61}, "C5": {"Vzz_1e21_V_per_m2": -0.95, "asymmetry": 0.87}, "C6": {"Vzz_1e21_V_per_m2": -1.51, "asymmetry": 0.5}, "C7": {"Vzz_1e21_V_per_m2": 4.07, "asymmetry": 0.15}, "C8": {"Vzz_1e21_V_per_m2": 4.06, "asymmetry": 0.49}, "C9": {"Vzz_1e21_V_per_m2": 0.8, "asymmetry": 0.29}, "C10": {"Vzz_1e21_V_per_m2": -2.77, "asymmetry": 0.26}, "C11": {"Vzz_1e21_V_per_m2": -2.42, "asymmetry": 0.23}, "O1": {"Vzz_1e21_V_per_m2": -12.2, "asymmetry": 0.71, "isotope": "17O", "quadrupole_coupling_size_MHz": 7.57, "highest_NQR_line_MHz": 2.1}, "O2": {"Vzz_1e21_V_per_m2": 11.0, "asymmetry": 0.81, "isotope": "17O", "quadrupole_coupling_size_MHz": 6.81, "highest_NQR_line_MHz": 1.86}, "O3": {"Vzz_1e21_V_per_m2": -11.3, "asymmetry": 0.95, "isotope": "17O", "quadrupole_coupling_size_MHz": 7.0, "highest_NQR_line_MHz": 1.87}, "O4": {"Vzz_1e21_V_per_m2": -14.0, "asymmetry": 0.14, "isotope": "17O", "quadrupole_coupling_size_MHz": 8.67, "highest_NQR_line_MHz": 2.59}, "O5": {"Vzz_1e21_V_per_m2": -13.1, "asymmetry": 0.6, "isotope": "17O", "quadrupole_coupling_size_MHz": 8.12, "highest_NQR_line_MHz": 2.3}, "O6": {"Vzz_1e21_V_per_m2": 10.4, "asymmetry": 0.9, "isotope": "17O", "quadrupole_coupling_size_MHz": 6.45, "highest_NQR_line_MHz": 1.73}}}, "ground_state": {"method": "r²SCAN+rVV10", "program": "dft", "energy_above_hull_meV_per_atom": 134, "magnetic_order": "none"}, "notes_on_the_results": {"notes": ["By Löwdin's projections, N1's p orbital along the axis of Vzz holds 1.54 electrons, and the two across it 1.26 each on average; N2's p orbital along the axis of Vzz holds 1.44 electrons, and the two across it 1.20 each on average. These counts move charge from anions to cations, so they compare only between sites with like neighbours, and to about 0.03 electron. In our tests such counts followed large changes of a gradient, but not always those of about 10%.", "Where the asymmetry is near 1, Vzz's sign and axis say little.", "The remaining notes are on the crystal's structure and ground state.", "Its volume ends 5% smaller than in the measured structure from which it began. The calculation leaves out thermal and zero-point expansion."]}, "run_times": {"this_property": ["r²SCAN+rVV10 single point with electric field gradients (71 atoms, 72 k-points): 50 s on 16 vCPUs (AMD EPYC).", "r²SCAN+rVV10 single point (71 atoms, 72 k-points): 54 s on 16 vCPUs (AMD EPYC).", "Together these used 28 vCPU-minutes."]}}